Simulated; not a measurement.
{"formula": "ZnSnSbAs", "space_group": "I2_12_12_1", "property": "lattice thermal conductivity", "of": {"temperature_K": 600}, "method": {"name": "the phonons' Boltzmann equation with three-phonon, four-phonon and isotope scattering but none by electrons, and wave-like tunnelling between branches, on forces from r²SCAN+rVV10", "program": "The DFT code, phono3py 4.13 and FourPhonon 1.3, with our own scripts for the force constants", "known_error": "In our test of r²SCAN near 300 K on 44 crystals that are bonded in three dimensions, it lay typically 13% above single crystals' measured values and 50% above polycrystals', and one in ten was off by a factor of 2. None of those was a metal or a magnet, or held hydrogen."}, "notes": ["Sb and As are ordered here on sites with like surroundings, over which a real sample may mix them at random. The conductivity is the ordered model's. Scattering by disorder is left out, so the disordered alloy's may be several times lower, above all where it mixes unlike masses.", "The conductivity is a mean over directions, for the perfect lattice as it is at 0 K, whether or not that survives to this temperature.", "The force constants were fitted to the forces in 178 randomly displaced supercells, without the long-range forces of Born charges, which need a gap.", "The strongest bonds set the cubic forces' share, which says little of a loosely held atom.", "The carriers' medians are weighted by the heat that each mode carries, and that of the free path needn't be the product of the other two. These medians follow whichever modes still carry the heat, so more scattering can raise them.", "Branches are counted from the lowest at each wavevector.", "The phonons' mesh has 1,210 wavevectors, and a listed mode's share of the heat is that of all its equivalent wavevectors together. The modes nearest Γ also stand for the longer waves that the mesh misses, so their shares, and those of the lowest frequencies, depend on the mesh. The four-phonon rates are sampled at random, so the lifetime and share of a mode that is scattered mostly that way can be far off.", "Tunnelling between branches is in the conductivity, and is left out of the shares of the heat and of the medians.", "The heat capacity and the diffusivity too are the vibrations' alone.", "The supercells' electrons are smeared by 0.2 eV, which weakens any anomaly that comes from the Fermi surface.", "Wavevectors q are in the reciprocal axes of the conventional cell.", "The values leave out spin–orbit coupling."], "caution": "The crystal's structure or ground state is in some doubt; see the notes after the results.", "values": {"conductivity_W_per_m_K": 5.1, "conductivity_by_axis_W_per_m_K": {"a": 5.3, "b": 5.1, "c": 4.8}, "isotopically_pure_conductivity_W_per_m_K": 5.1, "conductivity_in_100_nm_grains_W_per_m_K": 2.8, "conductivity_by_axis_within_one_100_nm_grain_W_per_m_K": {"a": 3.0, "b": 2.9, "c": 2.6}, "frequency_below_which_heat_is_carried_in_100_nm_grains_cm-1": {"50%": 46, "90%": 100}, "percent_of_heat_by_the_lowest_three_branches_in_100_nm_grains": 60, "lattice_thermal_diffusivity_mm2_per_s": 3.5, "isochoric_heat_capacity_MJ_per_m3_K": 1.46, "heat_carriers": {"median_free_path_nm": 83, "median_speed_km_per_s": 2.1, "median_lifetime_ps": 37, "percent_of_heat_capacity_that_carries_half_the_heat": 0.93}, "frequency_below_which_heat_is_carried_cm-1": {"50%": 35, "90%": 84}, "percent_of_heat_by_frequency_cm-1": {"0 to 20": 21, "20 to 40": 38, "40 to 60": 21, "60 to 80": 9, "80 to 100": 5, "100 to 120": 2, "over 120": 3}, "percent_of_heat_by_branch": {"1": 28, "2": 26, "3": 22, "4": 2, "5": 2, "6": 3, "7 to 24": 16}, "modes_that_carry_the_most_heat": [{"branch": 3, "at": "q = (0, 1/11, 0)", "equivalent_wavevectors": 2, "frequency_cm-1": 19, "speed_km_per_s": 3.8, "lifetime_ps": 160, "percent_of_heat": 2.5}, {"branch": 3, "at": "q = (1/11, 1/11, 1/5)", "equivalent_wavevectors": 8, "frequency_cm-1": 38, "speed_km_per_s": 4.1, "lifetime_ps": 37, "percent_of_heat": 2.3}, {"branch": 3, "at": "q = (1/11, 1/11, 0)", "equivalent_wavevectors": 4, "frequency_cm-1": 29, "speed_km_per_s": 4.0, "lifetime_ps": 73, "percent_of_heat": 2.3}, {"branch": 3, "at": "q = (1/11, 0, 0)", "equivalent_wavevectors": 2, "frequency_cm-1": 19, "speed_km_per_s": 3.8, "lifetime_ps": 140, "percent_of_heat": 2.2}, {"branch": 3, "at": "q = (0, 0, 1/5)", "equivalent_wavevectors": 2, "frequency_cm-1": 21, "speed_km_per_s": 3.8, "lifetime_ps": 120, "percent_of_heat": 2.2}, {"branch": 3, "at": "q = (1/11, 0, 1/5)", "equivalent_wavevectors": 4, "frequency_cm-1": 31, "speed_km_per_s": 4.0, "lifetime_ps": 61, "percent_of_heat": 2.0}, {"branch": 3, "at": "q = (0, 1/11, 1/5)", "equivalent_wavevectors": 4, "frequency_cm-1": 31, "speed_km_per_s": 3.9, "lifetime_ps": 63, "percent_of_heat": 2.0}, {"branch": 1, "at": "q = (1/11, 1/11, 0)", "equivalent_wavevectors": 4, "frequency_cm-1": 13, "speed_km_per_s": 1.8, "lifetime_ps": 230, "percent_of_heat": 1.3}], "heat_capacity_weighted_anharmonic_linewidth_percent_of_frequency": 2.4, "cubic_forces_at_classical_thermal_displacements_percent_of_harmonic": 26, "four_phonon_percent_of_heat_carrying_phonons_scattering": 22, "tunnelling_percent_of_conductivity": 3}, "structure": {"cell": {"a": 6.065, "b": 6.054, "c": 12.178}, "sites": [["Zn", "4c", 0, 0.25, 0.1375], ["Sn", "4c", 0, 0.25, 0.6307], ["Sb", "4b", 0.25, 0.4672, 0], ["As", "4a", 0.2314, 0, 0.25]], "relaxed_in": "r²SCAN+rVV10", "starting_structure": "a calculated one from the Open Quantum Materials Database"}, "ground_state": {"method": "r²SCAN+rVV10", "program": "dft", "energy_above_hull_meV_per_atom": 27, "magnetic_order": "none"}, "notes_on_the_results": {"notes": ["In r²SCAN+rVV10 the crystal has no gap, or one of under 0.1 eV. Heat that electrons carry, which is most of a good metal's, is left out, and so is their scattering of phonons. In our test, InAs, InSb and black phosphorus, whose calculated gaps are under 0.1 eV, came within 13% of their measured conductivities. Cu, TiC and θ-TaN came within 15% of the lattice's part in published calculations that have that scattering, but W was 4 times as high. Al was about 2 to 3.5 times as high as published even without it. TiN, HfN, TaC and NbC, which were checked for their high values, were 4 to 9 times as high as published lattice parts.", "The conductivity would be 29% higher without four-phonon scattering, and 1% lower in the relaxation-time approximation.", "Our own correction for the longest sound waves, which phono3py's mesh samples poorly, gives 12% of the conductivity.", "The grains' walls are taken to scatter every phonon. The conductivity in grains includes 0.15 W/(m K) of tunnelling, which was calculated again with the walls' scattering added to the modes' widths. The values by axis within one grain include tunnelling.", "By the fitted force constants, the lowest optical mode at Γ is 53 cm⁻¹, with 31% of its kinetic energy on Sn, 25% on Zn, 23% on Sb and 21% on As; and the lowest mode of the waves that double the cell, at q = (1/2, 1/2, 0), is 39 cm⁻¹, with 56% of its kinetic energy on Sb, 27% on Sn and 16% on Zn. Under 40 cm⁻¹ the fit can be off by tens of cm⁻¹, and can hide a weak instability. A mode can be low because its atoms are heavy, so these shares needn't show which atom is held most loosely.", "A separate calculation of its harmonic spectrum, by frozen waves, found no imaginary mode at its own wavevectors.", "The remaining notes are on the crystal's structure and ground state.", "The ground state's bands, in r²SCAN+rVV10, touch or overlap only slightly, and that functional can close a real gap."]}, "run_times": {"this_property": ["Drawing of randomly displaced supercells: 1 s on 4 vCPUs (Intel Xeon).", "r²SCAN+rVV10 single point, 182 runs: from 12 s (32 atoms, 16 k-points) to 59 s (40 atoms, 60 k-points) on 16 vCPUs, summing to 68 min.", "phono3py and FourPhonon, phonon Boltzmann transport with three-phonon scattering and randomly sampled four-phonon processes, after a fit of force constants to given forces (8 atoms, 1,210 three-phonon q-points): 4.4 min on 16 vCPUs (Intel Xeon).", "Together these used 19 vCPU-hours."]}}